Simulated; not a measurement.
{"formula": "BaCu2Zn", "space_group": "R3m", "property": "plasma frequency and Fermi velocity", "method": {"name": "r²SCAN", "program": "The DFT code and BoltzTraP2 26.3.1", "known_error": "In our tests on 28 metals, its plasma frequencies missed the measured ones by 13% in the median and were mostly too high, most of all in the magnets Fe and FeSn, at 1.7 and 2.6 times the measured."}, "notes": ["BoltzTraP2 interpolated the bands from 264 irreducible k-points. The sums over the Fermi surface are at 300 K, without spin–orbit coupling. The plasma frequency is Drude's, unscreened. All electrons are taken to have one mean free path λ, which isn't calculated. Correlations that make electrons heavier are left out."], "structure": {"cell": {"a": 4.283, "c": 16.916}, "sites": [["Ba", "3a", 0, 0, 0], ["Cu", "3a", 0, 0, 0.1872], ["Cu", "3a", 0, 0, 0.503], ["Zn", "3a", 0, 0, 0.812]], "relaxed_in": "r²SCAN", "starting_structure": "a calculated one from the Alexandria database"}, "values": {"plasma_frequency_eV": 5.03, "rms_fermi_velocity_1e5_m_per_s": 5.98, "resistivity_times_mean_free_path_1e-16_ohm_m2": 13.2, "lowest_plasma_frequency_eV": 3.16, "highest_plasma_frequency_eV": 5.74, "resistivity_times_mean_free_path_along_best_axis_1e-16_ohm_m2": 10.9, "resistivity_times_mean_free_path_along_worst_axis_1e-16_ohm_m2": 22.7}, "ground_state": {"method": "r²SCAN", "program": "dft", "energy_above_hull_meV_per_atom": 22, "magnetic_order": "none"}, "notes_on_the_results": {"notes": ["The plasma frequency is 5.74 eV in the ab plane and 3.16 along c, with a root mean square of 5.03. On their own k-mesh, these sums have 0.61 states per eV and atom at the Fermi level.", "The resistivity times λ is 10.9 × 10⁻¹⁶ Ω m² in the ab plane and 22.7 along c, with a harmonic mean of 13.2.", "The remaining notes are on the crystal's structure and ground state.", "The crystal lies 22 meV per atom above another structure of this formula, one from Alexandria in space group R-3m."]}, "run_times": {"this_property": ["r²SCAN single point with band energies, 3 runs (4 atoms, 675 k-points): from 26 s (bands at 320 k-points) to 45 s (bands at 264 k-points) on 4 vCPUs, summing to 99 s.", "BoltzTraP2, band interpolation and Boltzmann transport, 2 runs (4 atoms, 3 bands): 8 s (264 irreducible k-points) and 9 s (111 irreducible k-points) on 4 vCPUs (AMD EPYC).", "Together these used 7.7 vCPU-minutes."]}}